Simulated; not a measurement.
{"step": "C2H6* → 2 CH3*", "face": "HfSi(210)", "about": "Part of a network of reactions for the thermal atomic layer deposition of HfSi on itself. The slab was cut from the crystal at rev-vdW-DF2's lattice (a = 6.878, b = 3.778, c = 5.234 Å), and is 6.0 Å thick, with its lowest 42% of atoms held and Si outermost. In rev-vdW-DF2 it had the lowest surface energy of 39 endings of 9 low-index faces that aren't polar, each in its smallest cell, at chemical potentials midway between those of the film's equilibria with its two neighbouring solids. In rev-vdW-DF2's tests of this slab with Cl, CO and an adatom, a finer k-mesh than the energies' moved an energy of adsorption by up to 0.004 eV (0.2%), a wider cell (where the site was the same) by 0.009 eV (0.5%), and more held layers by 0.07 eV (4.1%), where the percentages are of those energies' mean size.", "method": "Plane-wave PAW DFT in our DFT code. rev-vdW-DF2 made the structures and vibrations, from starts that learned potentials proposed, and r²SCAN+rVV10, optB88-vdW and RPBE are single points on those structures. optB88-vdW is close kin to rev-vdW-DF2, so their agreement shows little, and RPBE has no dispersion, so it binds large fragments too weakly. A star marks what is adsorbed. Each fragment is alone in its cell on a clean face, where a film that grows is crowded and rough. Energies are electronic, with no zero-point energy unless they say so. The slab is Hf24Si24, with its lowest 20 atoms held, in a cell of 1.07 nm² by 22.5 Å, with a dipole correction. Its k-mesh is 2×2 shifted for structures and 3×3 for energies, which are extrapolated from a Gaussian smearing of 0.2 eV. Each energy had a search for lower electronic states. rev-vdW-DF2's also tested for a magnet, and the other methods have spin only where it found one. Wavenumbers are with the slab held still, so by the reduced mass the stretch of a bond to one of its atoms is too low, by up to about half where that atom is much the lighter. Reactants and products are each at their lowest found, and apart, from runs that aren't among those timed here. Free molecules and solids were relaxed in rev-vdW-DF2 too, in cells and meshes of their own, and each method has one cutoff for them and the slab. Atoms count as bonded within 1.22 times the sum of their covalent radii plus 0.1 Å, and hollows of different stacking aren't told apart.", "search": "The learned potential PET-MAD began 18 scans and 40 guesses with the bonds half made, and refined the lowest, which it also tried at 24 other places. Another learned potential climbed from 32 copies of the lowest tops. DFT tried 2 of the lowest paths, and a lower one may exist. Moves between sites and conformers are taken to be faster than the step. One calculator jumped between all these structures, which is the likely cause of any warning on its trajectory's energy.", "known_errors": ["Against 15 barriers of small molecules on Ru, Rh, Ir and NiAl, derived from measurements (three are those of functionals that match molecular beams, one of them RPBE), the mean absolute error was 0.41 eV (46% of the mean size) in rev-vdW-DF2, 0.50 (55%) in r²SCAN+rVV10, 0.35 (39%) in optB88-vdW and 0.16 (18%) in RPBE. On average rev-vdW-DF2 put the 7 from the gas 0.56 eV (77%) too low, the 5 splittings on the surface 0.29 eV (31%) too low and the 3 recombinations 0.28 eV (22%) too high. In rev-vdW-DF2, 29 differences between them of over 0.2 eV (0.87 on average) were 58% off, and 86% had the right sign. So rev-vdW-DF2 missed our pass mark (0.2 eV and 25%, with differences under 50% off and 85% right in sign). RPBE met it. Trends between faces are barely tested. No measured case had a halogen, a precursor or a large ligand, or was on Mo or a silicide.", "A random 162 steps were searched again on PET-MAD alone, about three times as hard and from another seed. In rev-vdW-DF2 its top was over 0.1 eV lower (about 14% of a typical barrier) in 24, and that much higher in 11. Only 10 of the lower ones were converged saddles that lead to the products, and those were at most 0.5 eV lower.", "As a test of the program alone, VASP made r²SCAN+rVV10 single points on the same structures for 1099 steps of smaller fragments without spin. Its barriers differed from our DFT code's by a mean 0.004 eV (0.6% of their mean size), and by at most 0.03."], "outcome": "The top is a saddle that was converged on DFT's forces, with a negative curvature along its mode. DFT relaxations from its two sides gave the structures before and after it. Those could stop at 0.05 eV/Å, so either may be a shelf and no true minimum.", "top_above_the_reactants_eV": {"rev-vdW-DF2": 2.53, "r²SCAN+rVV10": 2.69, "optB88-vdW": 2.58, "RPBE": 2.89, "range": "0.36 eV, 13% of their mean size (0.16 eV without RPBE)"}, "top_above_the_free_molecule_eV": {"rev-vdW-DF2": 2.11, "r²SCAN+rVV10": 2.21, "optB88-vdW": 2.13, "RPBE": 2.95, "range": "0.84 eV, 36% of their mean size (0.10 eV without RPBE)", "signs": "agree"}, "reaction_energy_eV": {"rev-vdW-DF2": 0.69, "r²SCAN+rVV10": 0.68, "optB88-vdW": 0.8, "RPBE": 1.2, "range": "0.52 eV, 62% of their mean size (0.12 eV without RPBE)", "signs": "agree"}, "rates": {"about": "By transition-state theory, at kT/h over the highest in free energy of the top and the two sides, with no tunnelling, diffusion or count of equivalent paths. Where two fragments meet, a constant is per site, and is to be multiplied by both coverages. The adsorbate's atoms vibrate harmonically on a rigid slab, with imaginary modes and those under 50 cm⁻¹ raised to that, which understates the entropy of what is loosely bound.", "°C": [200, 300, 400], "forward": {"rev-vdW-DF2_zero_point_change_to_the_top_eV": -0.14, "rev-vdW-DF2_prefactor_over_the_top_at_300_°C_per_s": "5.6e+11", "log10_rate_constant_per_s": {"rev-vdW-DF2": [-13.8, -9.3, -6.1], "r²SCAN+rVV10": [-15.5, -10.7, -7.3], "optB88-vdW": [-14.3, -9.7, -6.4], "RPBE": [-17.6, -12.4, -8.8], "range": [3.8, 3.1, 2.7], "range_without_RPBE": [1.7, 1.4, 1.2]}}, "backward": {"rev-vdW-DF2_zero_point_change_to_the_top_eV": 0.0, "rev-vdW-DF2_prefactor_over_the_top_at_300_°C_per_s": "2.2e+13", "log10_rate_constant_per_s": {"rev-vdW-DF2": [-6.3, -2.8, -0.4], "r²SCAN+rVV10": [-8.1, -4.3, -1.7], "optB88-vdW": [-5.7, -2.3, 0.1], "RPBE": [-4.7, -1.5, 0.7], "range": [3.4, 2.8, 2.4], "range_without_RPBE": [2.4, 2.0, 1.8]}}, "from_the_gas": {"about": "Of an ideal gas that is trapped at every collision, and then either leaves or takes this step, on 15 sites a nm².", "collisions_per_site_and_s_at_10_Pa": [15000.0, 13000.0, 12000.0], "log10_chance_per_collision": {"rev-vdW-DF2": [-24.7, -20.8, -18.0], "r²SCAN+rVV10": [-25.7, -21.6, -18.7], "optB88-vdW": [-24.8, -20.9, -18.1], "RPBE": [-33.6, -28.2, -24.3], "range": [8.9, 7.4, 6.3], "range_without_RPBE": [1.0, 0.8, 0.7]}}}, "in_rev-vdW-DF2": {"apart": {"C2H6*": "C to 1 Hf", "CH3*": "C to 2 Hf and 1 Si; H to 1 Hf (×2)"}, "along_the_path": {"before": {"eV_against_the_top_on_the_structures_mesh": -2.52, "parting_C1–C5_Å": 1.52, "bonded": "C to 1 Hf"}, "top": {"eV_against_the_top_on_the_structures_mesh": 0.0, "parting_C1–C5_Å": 2.03, "bonded": "C to 2 Hf; H to 1 Hf (×2); C to 1 Hf"}, "after": {"eV_against_the_top_on_the_structures_mesh": -1.39, "parting_C1–C5_Å": 3.6, "bonded": "C to 2 Hf (×2); H to 1 Hf"}}, "at_the_top": {"bonds_to_the_slab_Å": {"C1–Hf(s)": [2.71, 2.85], "H4–Hf(s)": [2.08], "C5–Hf(s)": [2.36], "H7–Hf(s)": [2.13]}, "own_bonds_Å": {"C1–H2": 1.1, "C1–H3": 1.09, "C1–H4": 1.15, "C5–H6": 1.09, "C5–H7": 1.14, "C5–H8": 1.09}, "bader_charge_e": -0.41, "bader_charges_e": {"C1": -0.2, "H2": 0.04, "H3": 0.04, "H4": -0.1, "C5": -0.25, "H6": 0.04, "H7": -0.02, "H8": 0.04}, "work_function_eV": {"clean": 4.4, "with_it": 3.91}, "d_band_centre_of_the_bonded_atoms_when_clean_eV": 1.42, "largest_move_of_a_slab_atom_Å": 0.24, "wavenumbers_cm-1": "510i 112 140 173 226 252 282 343 690 761 846 964 1219 1251 1302 1316 1427 1450 2361 2490 2965 3018 3053 3100", "structure_Å": "C1 0.00 0.00 1.72; H2 -0.17 -0.60 2.63; H3 0.03 1.07 1.97; H4 -1.04 -0.16 1.24; C5 1.92 -0.52 2.12; H6 1.71 -1.49 2.58; H7 2.93 -0.62 1.60; H8 2.05 0.27 2.87; Hf(s) -1.24 -0.41 -0.81; Hf(s) 1.89 -0.20 -0.21"}}, "notes": ["No barrier was sought between the gas and its adsorbed state."], "run_times": ["a search for a fragment's poses with the learned potential PET-MAD (56 atoms): 219 s on 16 vCPUs (Intel Xeon).", "a search for a step's saddles with the learned potential PET-MAD (56 atoms): 938 s on 16 vCPUs (Intel Xeon).", "rev-vdW-DF2 search for a saddle and its ends in our DFT code, with the learned potential PET-MAD choosing the steps, 2 runs (56 atoms): 449 to 1,601 s each on 16 vCPUs (Intel Xeon).", "rev-vdW-DF2 relaxation of a slab in our DFT code (48 atoms): 69 s on 16 vCPUs (Intel Xeon).", "rev-vdW-DF2 single point on a slab in our DFT code, with a search for lower electronic states, 3 runs (48 to 56 atoms): 25 to 563 s each on 16 vCPUs (Intel Xeon).", "r²SCAN+rVV10 single point on a slab in our DFT code, with a search for lower electronic states, 2 runs (48 to 56 atoms): 90 to 142 s each on 16 vCPUs (AMD EPYC).", "optB88-vdW single point on a slab in our DFT code, with a search for lower electronic states, 2 runs (48 to 56 atoms): 48 to 50 s each on 16 vCPUs (AMD EPYC).", "RPBE single point on a slab in our DFT code, with a search for lower electronic states, 2 runs (48 to 56 atoms): 24 to 48 s each on 16 vCPUs (AMD EPYC, Intel Xeon).", "searches for saddles and their ends with a learned potential, and not DFT (56 atoms): 19 s on one shared H100.", "rev-vdW-DF2 force constants of an adsorbate by finite differences in our DFT code, 2 runs (56 atoms): 362 to 690 s each on 16 vCPUs (AMD EPYC, Intel Xeon)."]}